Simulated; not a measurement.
{"formula": "Ag3RuI2Cl6", "space_group": "C2/m", "property": "Bader charges", "method": {"name": "r²SCAN+rVV10, with Bader's analysis of the density", "program": "our DFT code", "known_error": "In our tests on over 100 crystals, our DFT code's and VASP's mean charges of an element differed by 0.01 e in the median, and by about 0.3 e at most, in perchlorates, where our DFT code's match a calculation with all the electrons."}, "notes": ["A Bader charge is not an oxidation state: in a salt it's usually smaller, and in an alloy it also counts how the atoms share the space.", "Our own script averages the atoms' charges, and gives any maximum of the density on a bond between two like atoms of a non-metal or metalloid to those atoms.", "Electrons between the atoms, as in an electride, count as an atom's unless the density has a maximum there.", "The values leave out spin–orbit coupling.", "The remaining notes are on the crystal's structure and ground state.", "A non-collinear magnetic order, of which none was calculated, may be lower.", "Without a U, r²SCAN+rVV10 can turn an insulating oxide or halide with moments into a metal.", "The magnetic orders were compared without spin–orbit coupling, which is strong on Ru, and can change which is lowest.", "r²SCAN+rVV10 can give a metal moments that are too large, or that the real one lacks, and can choose the wrong order."], "structure": {"cell": {"a": 14.092, "b": 7.302, "c": 5.834, "beta": 91.24}, "sites": [["Ag", "2a", 0, 0, 0], ["Ag", "4f", 0.25, 0.25, 0.5], ["Ru", "2d", 0, 0.5, 0.5], ["I", "4i", 0.1869, 0, 0.1768], ["Cl", "4i", 0.3678, 0, 0.7332], ["Cl", "8j", 0.0731, 0.273, 0.7215]], "relaxed_in": "r²SCAN+rVV10", "starting_structure": "a calculated one from the Alexandria database"}, "values": {"mean_charges_e": {"Ag": 0.56, "Ru": 1.38, "I": -0.17, "Cl": -0.45}, "mean_basin_volumes_Å3": {"Ag": 19.6, "Ru": 12.6, "I": 38.0, "Cl": 25.5}}, "ground_state": {"method": "r²SCAN+rVV10", "program": "our DFT code", "energy_above_hull_meV_per_atom": 11, "magnetic_order": "antiferromagnetic"}, "run_times": {"this_property": ["Our DFT code, r²SCAN+rVV10 single point with Bader charges (24 atoms, 180 k-points, spin-polarised): 57 s on 16 vCPUs (AMD EPYC)."]}}